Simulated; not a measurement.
{"formula": "Mn3Ru3ZnP4", "space_group": "P-6m2", "property": "electric field gradients and quadrupole couplings", "method": {"name": "r²SCAN", "program": "dft", "known_error": "In our tests on 74 crystals, none a known magnet or with a U, 83 quadrupole couplings lay typically 10% from the measured ones, but small ones can be far off, and in four salts with nearly degenerate d orbitals Fe's Mössbauer splittings were mostly 1.6 to 3 times too large."}, "notes": ["The gradients are for atoms at rest. Vzz is the tensor's principal value of largest size. A coupling is the size of eQVzz/h, for the isotope's tabulated quadrupole moment Q (Stone, IAEA, INDC(NDS)-0833, 2021). A site's number counts its element's sites in the structure's order.", "The gradients are those of the magnetic state, whose order, uneven filling of the orbitals or slight distortion can give a site a gradient or an asymmetry that the structure's symmetry forbids. Where it makes a site's atoms differ, the largest is given. An NQR line leaves out the hyperfine field of that order, which would split it.", "The remaining notes are on the crystal's structure and ground state.", "r²SCAN can give a metal moments that are too large, or that the real one lacks, and can choose the wrong order."], "caution": "Some of these results are doubtful; see the notes after them.", "values": {"sites": {"Mn": {"Vzz_1e21_V_per_m2": -3.53, "asymmetry": 0.92, "Vzz_axis": "at right angles to c (towards a neighbouring P)", "isotope": "55Mn", "quadrupole_coupling_size_MHz": 28.1, "highest_NQR_line_MHz": 7.55}, "Ru": {"Vzz_1e21_V_per_m2": -7.38, "asymmetry": 0.96, "isotope": "101Ru", "quadrupole_coupling_size_MHz": 82.0, "highest_NQR_line_MHz": 21.8}, "Zn": {"Vzz_1e21_V_per_m2": 1.77, "asymmetry": 0.0, "isotope": "67Zn", "quadrupole_coupling_size_MHz": 5.22, "highest_NQR_line_MHz": 1.57}, "P1": {"Vzz_1e21_V_per_m2": -2.87, "asymmetry": 0.0}, "P2": {"Vzz_1e21_V_per_m2": -3.15, "asymmetry": 0.52}}}, "structure": {"cell": {"a": 7.172, "c": 3.29}, "sites": [["Mn", "3j", 0.5433, 0.4567, 0], ["Ru", "3k", 0.1959, 0.8041, 0.5], ["Zn", "1a", 0, 0, 0], ["P", "1c", "1/3", "2/3", 0], ["P", "3k", 0.8244, 0.1756, 0.5]], "relaxed_in": "r²SCAN", "starting_structure": "a calculated one from the Open Quantum Materials Database"}, "ground_state": {"method": "r²SCAN", "program": "dft", "energy_above_hull_meV_per_atom": 67, "magnetic_order": "antiferromagnetic"}, "notes_on_the_results": {"notes": ["By Löwdin's projections, Mn's d orbitals hold 5.75 electrons, and dxy + dx²−y² − (dxz + dyz)/2 − dz² is −0.18, with z along the axis of Vzz. These counts move charge from anions to cations, so they compare only between sites with like neighbours, and to about 0.03 electron. A positive imbalance makes Vzz more positive, but uneven p orbitals, which aren't counted, often outweigh it.", "At Ru, Zn, P1 and P2, a coarser mesh of k-points may change the gradient by up to a quarter, or by 0.04 × 10²¹ V/m² where it is small.", "Where the asymmetry is near 1, Vzz's sign and axis say little."]}, "run_times": {"this_property": ["r²SCAN single point with electric field gradients, 2 runs (22 atoms, spin-polarised): 76 s (392 k-points) and 2.1 min (810 k-points) on 16 vCPUs (AMD EPYC).", "r²SCAN single point (22 atoms, 392 k-points, spin-polarised): 92 s on 16 vCPUs (AMD EPYC).", "Together these used 78 vCPU-minutes."]}}